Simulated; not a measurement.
{"formula": "Ba2TiSnO6", "space_group": "Fm-3m", "property": "point defect", "of": {"defect": "Ba vacancy"}, "method": {"name": "r²SCAN supercell at one k-point, searched from several starting structures in PBEsol, corrected for its size, and set against HSE06's band edges", "program": "VASP 6.6.1, with our DFT code for the band edges and the permittivity, and pydefect 0.10.1 for the correction", "known_error": "This sort of defect wasn't checked systematically, but donors' levels deeper than 0.1 eV were 0.4 eV from measured ones on average, and anion vacancies' 0.6 eV, and localised holes were up to 0.8 eV too deep; formation energies were 0.5 eV off for Schottky and Frenkel pairs, nearly all in halides, and a like calculation of neutral oxygen vacancies was 0.8 eV off."}, "notes": ["At a charge of 0 or above, the vacancy's holes can bond the anions around it in many ways. So further starting structures brought those anions together, or moved one towards the empty site. The most promising new structures, if any, were also relaxed in r²SCAN, and count where it finds them clearly lower. A still lower one isn't ruled out.", "Only the nearest neighbours are listed, so longer bonds may be left out. In such a compound of Ti, HSE06's gap may be too wide as well as too narrow, and the levels' depths err with it. The edges' error also passes into the formation energies of charged states, and of those with a shallow or localised carrier.", "The remaining notes are on the crystal's structure and ground state.", "In a wide-gap oxide of Ti, V, Nb, Ta, Mo or W, the gap in r²SCAN is typically 0 to 15% below the measured edge of absorption, by our tests."], "caution": "Some of these results are doubtful; see the notes after them.", "structure": {"cell": {"a": 8.124}, "sites": [["Ba", "8c", 0.25, 0.25, 0.25], ["Ti", "4a", 0, 0, 0], ["Sn", "4b", 0.5, 0.5, 0.5], ["O", "24e", 0.2441, 0, 0]], "relaxed_in": "r²SCAN", "starting_structure": "a calculated one from the Alexandria database"}, "values": {"host_band_gap_eV": 4.48, "stable_charges": null, "transition_levels": [{"charges": "+2/+1", "above_valence_band_eV": null, "below_conduction_band_eV": null}, {"charges": "+1/-1", "above_valence_band_eV": null, "below_conduction_band_eV": null}, {"charges": "-1/-2", "above_valence_band_eV": 0.69, "below_conduction_band_eV": 3.8, "kind": "hole localised at the defect"}], "formation_energy_with_fermi_level_at_valence_band_top_eV": {"+2": 3.5, "+1": null, "0": 4.86, "-1": 5.06, "-2": 5.75}, "formation_energy_with_fermi_level_in_mid_gap_eV": 1.26, "growth_for_these_energies": {"favours_the_defect": "most", "chemical_potentials_from_elements_at_0_K_eV": {"Ba": -5.63}, "in_equilibrium_with": ["O₂ gas at 1000 K and 1 bar", "solid BaTiO₃ from the Materials Project", "solid SnO₂ from the Materials Project"]}, "opposite_growth": {"chemical_potentials_from_elements_at_0_K_eV": {"Ba": -2.76}, "in_equilibrium_with": ["elemental Sn", "solid Ba₃Sn₂O₇ from the Materials Project", "solid Ba₂TiO₄ from the Materials Project"], "adds_to_formation_energy_eV": 2.87}, "unpaired_electrons": {"+2": 0, "-1": 1, "-2": 0}, "capture_of_a_carrier": {"charge_before": -1, "captures": "electron", "zero_phonon_line_eV": 3.8, "relaxation_energy_eV": 0.89, "mean_phonon_energy_meV": 53, "huang_rhys_factor": 16.7, "classical_barrier_to_nonradiative_capture_eV": 2.38, "emission_peak_if_radiative_eV": 2.91, "emission_width_at_300_K_eV": 0.58}}, "ground_state": {"method": "r²SCAN", "program": "our DFT code", "energy_above_hull_meV_per_atom": 0, "magnetic_order": "none"}, "notes_on_the_results": {"notes": ["Charges from +2 to −2 were calculated, in a supercell of 60 atoms whose images lie 9.9 Å apart. There, at one mean-value k-point, away from Γ, VASP relaxed 27 defect structures with PBEsol, and then, with r²SCAN, the best at each charge that the defect held. A relaxation stops, often at its first step in the second functional, once it is predicted to gain under 4 meV more in the first or 8 meV in the second, and that gain is counted. One that runs out of steps may have up to 50 meV left. The size correction (after Kumagai and Oba) uses a static permittivity of 30.", "Aligned by the mean electrostatic potential, HSE06's valence-band top lies 0.78 eV below r²SCAN's, and its conduction-band bottom 0.34 eV above r²SCAN's, whose gap is 3.37 eV with the supercell's settings. These values leave out spin–orbit coupling, which hardly changes the ground state's gap. Unless it is said below, a deep level stays put while those edges move, so its depth changes by that edge's shift.", "The level (+1/−1) isn't settled: at a charge of +1, its electron might trap itself in so polar a crystal, and no distortion that would trap it was calculated. Whatever that state's energy, the charges +2 and 0 cross 0.68 eV above the valence-band top and 3.80 eV below the conduction-band bottom. At the level (−1/−2) the hole is localised on a single O (one with 3 Ba, 1 Sn and 1 Ti neighbours). Its energy is taken from the orbital that it empties, in the distorted cell with that orbital filled, since r²SCAN would spread it out, and moves with the valence-band top from r²SCAN to HSE06.", "At a charge of −2, its 12 nearest O (at first 2.87 Å away) move about 0.05 Å outwards. At a charge of +2, one O atom nearby moves 1.8 Å towards the site, and then has 2 O at 1.49 Å. At a charge of −1 the defect has the localised hole. 67% of its orbital is on one O. The O's bond to Ti, of 1.93 Å, lengthens by 0.21 Å, its bond to Sn, of 2.06 Å, lengthens by 0.03 Å, and its 3 bonds to Ba, of 2.81 to 2.88 Å, lengthen by between 0.00 and 0.12 Å.", "At a charge of 0 it or the atoms near it can rearrange, but the best such structure that was found misses being stable by 0.32 eV where it comes nearest: one O atom nearby moves 1.3 Å, and then has 1 O at 1.50 Å.", "At a charge of −1 the defect can capture an electron from the conduction-band bottom, which frees 3.80 eV. The atoms then move, by 2.0 amu^½ Å in mass-weighted distance, and give 0.89 eV to phonons, so the emission peaks at 2.91 eV. Of that relaxation, 0.32 eV is the correction for the cell's size, mostly for the ions' polarisation beyond it. The motion and its forces are only those within the cell. By the forces that set off that motion, the phonons' mean energy is 53 meV, and so the Huang–Rhys factor is 17. That makes the band 0.51 eV wide at half its height in the cold, and 0.58 eV at 300 K. The two states' parabolas cross 2.4 eV up, which is the classical barrier to capture without light. Any error in HSE06's gap passes into these energies. Stiff modes rule the phonons' mean energy, so the Huang–Rhys factor is a lower bound. The electron is taken from its band's edge, though by this method it first traps itself in this crystal, by 0.59 eV, which would lower the zero-phonon line by as much. In our tests in GaN, this method's emission peaks were 0.15 to 0.9 eV too low.", "These further numbers aren't settled. A state at a charge of +1 isn't counted, since this method can't put a further, loosely held hole on the same footing as the trapped first one. If it is counted, then by r²SCAN's own states, at +2, +1, 0 and −2, without the trapped one, (+2/+1) lies 0.48 eV above the valence-band top, and (+1/−2) lies 0.59 eV above the valence-band top.", "There is only a bound on the energy at a charge of +1, so the levels on either side aren't settled. With the Fermi level at the conduction-band bottom, Sn on Ba's site and a distant vacancy of Sn together cost 1.7 eV less, so there this vacancy may turn into such a pair. By this method a hole also traps itself in the perfect crystal, by 0.24 eV, so no more than the rest of its depth binds it to the defect.", "These numbers aren't settled, and are only for information. The charges that came out stable are +2, −1 and −2. With the Fermi level at the valence-band top, the formation energy came out at 7.92 eV or less at a charge of +1. A bound isn't a run's energy, but that of the next charge with a weakly bound carrier added. Counted from the valence-band top, the runs put the level (+2/−1) at 0.52 eV.", "O₂ is taken as no richer than at 1000 K and 1 bar, and all else is at 0 K. With the Fermi level less than 1.61 eV below the conduction-band bottom its energy is below zero, so it would form until it had pushed the Fermi level back."]}, "run_times": {"this_property": ["Our DFT code, HSE06 single point (10 atoms, 4×4×4 k-mesh): 8 s on 16 vCPUs (AMD EPYC).", "Our DFT code, r²SCAN single point with band energies (10 atoms, 5×5×5 k-mesh, bands at 4 k-points): 8 s on 4 vCPUs (Intel Xeon).", "Our DFT code, r²SCAN DFPT Γ-point phonons, permittivity and Born charges with their ground state (10 atoms, 4×4×4 k-mesh, further k-points of its own for the field's response): 24 s on 4 vCPUs (AMD EPYC).", "pydefect, finite-size charge corrections, 29 runs: 1 to 4 s each on 4 vCPUs (AMD EPYC), summing to 65 s.", "Its runs, timed or not, include those on the perfect crystal, and any on an element, but not those behind its hull of competing phases."]}}